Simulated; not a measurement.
{"formula": "K3MoF7", "space_group": "Cm", "property": "phonon spectrum", "method": {"name": "harmonic phonons by finite displacements in r²SCAN+U", "program": "Our DFT code for the forces and phonopy 4.13 for the interpolation, with our own scripts for the force constants and sums", "known_error": "In our tests of r²SCAN, 11 of 136 crystals with a measured structure had an imaginary mode, and in 7 crystals whose lowest mode was at 20i to 73i cm⁻¹, VASP's lay within 9 cm⁻¹ of it."}, "notes": ["The LO–TO splitting is from Born charges and ε∞ found by perturbation theory in our DFT code with PBEsol+U, on the crystal as relaxed in PBEsol+U, with a U of 4.38 eV on Mo, so the longitudinal modes and the highest frequency are less sure than the rest.", "The optical frequencies at Γ are without the shift of the longitudinal modes.", "The zone's boundary is listed only where a wave doubles the cell.", "Wavevectors q are in the reciprocal axes of the conventional cell.", "The remaining notes are on the crystal's structure and ground state.", "The gap in r²SCAN+U may be too narrow, but a U on Mo or W can also open a gap in a crystal that is really a metal.", "r²SCAN+U can choose the wrong magnetic order, or give one to a crystal that really has none."], "caution": "Some of these results are doubtful; see the notes after them.", "values": {"has_imaginary_modes": null, "highest_frequency_cm-1": 551, "optical_frequencies_at_gamma_cm-1": [37, 96, 97, 103, 119, 122, 140, 141, 146, 161, 162, 173, 179, 198, 237, 262, 263, 278, 300, 301, 310, 342, 355, 368, 408, 416, 452, 454, 465, 540], "highest_longitudinal_frequency_at_gamma_cm-1": 551, "frequencies_at_zone_boundary_cm-1": {"q = (1, 0, 0)": [18, 45, 62, 75, 83, 90, 108, 114, 124, 124, 146, 155, 166, 170, 174, 188, 194, 252, 258, 270, 273, 302, 310, 331, 350, 361, 368, 403, 425, 451, 476, 494, 541], "q = (1, 0, 1/2)": [25, 38, 74, 76, 84, 91, 102, 109, 115, 128, 145, 154, 164, 175, 177, 193, 196, 243, 263, 268, 271, 303, 309, 324, 351, 358, 366, 425, 426, 452, 456, 491, 541], "q = (1/2, 1/2, 1/2)": [26, 38, 62, 71, 85, 105, 110, 114, 127, 135, 148, 151, 156, 165, 171, 187, 191, 241, 260, 274, 278, 300, 308, 321, 350, 356, 365, 402, 425, 448, 471, 518, 541], "q = (0, 0, 1/2)": [36, 49, 61, 73, 81, 87, 113, 114, 124, 135, 141, 148, 154, 166, 170, 175, 194, 237, 267, 269, 276, 302, 304, 316, 347, 363, 370, 403, 405, 463, 467, 529, 547], "q = (1/2, 1/2, 0)": [39, 46, 56, 72, 87, 102, 105, 123, 128, 135, 138, 149, 158, 167, 171, 189, 192, 242, 257, 267, 277, 299, 307, 321, 351, 351, 374, 408, 418, 453, 463, 518, 544]}, "dispersion_cm-1": {"(ζ, 0, 0)": {"ζ = 0": [0, 0, 0, 37, 96, 98, 103, 119, 124, 141, 142, 147, 161, 162, 179, 185, 214, 238, 262, 263, 278, 301, 301, 314, 351, 355, 368, 408, 416, 452, 455, 527, 551], "ζ = 1/2*": [39, 41, 54, 71, 92, 97, 106, 109, 127, 128, 141, 151, 161, 168, 171, 186, 197, 245, 260, 266, 275, 300, 306, 323, 351, 357, 368, 409, 410, 458, 469, 511, 544], "ζ = 1": [18, 45, 62, 75, 83, 90, 108, 114, 124, 124, 146, 155, 166, 170, 174, 188, 194, 252, 258, 270, 273, 302, 310, 331, 350, 361, 368, 403, 425, 451, 476, 494, 541]}, "(0, ζ, 0)": {"ζ = 0": [0, 0, 0, 55, 97, 100, 103, 120, 122, 140, 144, 146, 162, 164, 173, 198, 202, 237, 262, 264, 278, 300, 309, 310, 342, 355, 370, 407, 416, 454, 465, 529, 540], "ζ = 1/2*": [30, 42, 54, 59, 89, 99, 109, 116, 122, 130, 141, 160, 163, 166, 170, 190, 196, 244, 262, 265, 277, 302, 309, 322, 351, 352, 366, 410, 414, 454, 471, 515, 541], "ζ = 1": [18, 45, 62, 75, 83, 90, 108, 114, 124, 124, 146, 155, 166, 170, 174, 188, 194, 252, 258, 270, 273, 302, 310, 331, 350, 361, 368, 403, 425, 451, 476, 494, 541]}, "(0, 0, ζ)": {"ζ = 0": [0, 0, 0, 37, 96, 103, 105, 119, 124, 141, 146, 149, 161, 162, 173, 179, 221, 237, 263, 263, 278, 301, 303, 314, 345, 355, 368, 408, 416, 452, 459, 528, 546], "ζ = 1/4*": [29, 36, 38, 60, 90, 92, 107, 116, 125, 141, 144, 150, 151, 164, 173, 179, 208, 237, 265, 266, 277, 301, 304, 315, 346, 360, 369, 406, 410, 460, 461, 528, 546], "ζ = 1/2": [36, 49, 61, 73, 81, 87, 113, 114, 124, 135, 141, 148, 154, 166, 170, 175, 194, 237, 267, 269, 276, 302, 304, 316, 347, 363, 370, 403, 405, 463, 467, 529, 547]}}, "density_of_states": {"bin_width_cm-1": 40, "percent_of_modes": [4, 9, 12, 13, 13, 1, 11, 7, 8, 3, 6, 6, 3, 4], "percent_imaginary": 0.1}, "mean_frequency_cm-1": null, "zero_point_energy_meV_per_atom": null, "vibrational_entropy_J_per_K_mol_atoms": null, "isochoric_heat_capacity_J_per_K_mol_atoms": null}, "structure": {"cell": {"a": 8.416, "b": 8.129, "c": 6.759, "beta": 124.55}, "sites": [["K", "2a", 0, 0, 0], ["K", "4b", 0.007, 0.2662, 0.517], ["Mo", "2a", 0.4595, 0, 0.9831], ["F", "2a", 0.1666, 0, 0.7637], ["F", "2a", 0.3655, 0, 0.2047], ["F", "2a", 0.6357, 0, 0.8695], ["F", "4b", 0.1379, 0.3333, 0.2296], ["F", "4b", 0.3784, 0.213, 0.7865]], "relaxed_in": "r²SCAN+U (U = 2.7 eV on Mo)", "starting_structure": "a calculated one from the Open Quantum Materials Database"}, "ground_state": {"method": "r²SCAN+U", "program": "our DFT code", "energy_above_hull_meV_per_atom": 0, "magnetic_order": "ferromagnetic", "kind_of_order_is_decided_in_this_method": false}, "notes_on_the_results": {"notes": ["The force constants are from frozen waves at 6 distinct wavevectors, on a superlattice that is at least 11 Å across. One more wave was calculated, where the interpolation was imaginary. One further wave was calculated apart, and the interpolation doesn't use it.", "It isn't settled whether any mode is imaginary. The lowest calculated mode is 14i cm⁻¹ at q = (2/3, 0, −2/3). That mode's stiffness is within the calculation's noise of zero. It has 70% of its kinetic energy on F and 21% on K. F moves furthest.", "The sums over the modes don't count as values, since they need every mode to be real, which is in doubt. With every imaginary mode, which is 0.1% of all, taken as a real one of the same size, the sums over the zone give a mean frequency of 239 cm⁻¹, a zero-point energy of 44.5 meV per atom, and at 298 K an entropy of 28.8 and a heat capacity of 21.8 J/(K·mol of atoms). The lowest gap in the spectrum runs from 221 to 237 cm⁻¹.", "The forces are those of its calculated ferromagnetic order at 0 K.", "The dispersion's lines are in the reciprocal axes of the conventional cell, and run from Γ up to the wave that doubles the primitive cell. A point with * is interpolated, which is least sure for the lowest branches, and can make a real mode imaginary. At ζ = 0 the longitudinal modes have their shift for that direction. Here the interpolation may well make the lowest modes too soft.", "The remaining notes are on the crystal's structure and ground state.", "The magnetic order is undecided, since the lowest states are too close to rank with confidence."]}, "run_times": {"this_property": ["Our DFT code, r²SCAN+U single point, 41 runs (11 atoms, spin-polarised): from 36 s to 91 s (both of those: 4×4×4 k-mesh) on 4 vCPUs (Intel Xeon), summing to 33 min.", "Our DFT code, r²SCAN+U single point, 180 runs (spin-polarised): from 10 s (22 atoms, 32 k-points) to 3.1 min (88 atoms, 9 k-points) on 16 vCPUs, summing to 95 min.", "Our DFT code, PBEsol+U single point, 4 runs (11 atoms, spin-polarised): from 11 s (32 k-points, light settings) to 27 s (60 k-points) on 4 vCPUs (Intel Xeon), summing to 72 s.", "Our DFT code, PBEsol+U single point (11 atoms, 245 k-points, spin-polarised): 23 s on 16 vCPUs (Intel Xeon).", "Our DFT code, PBEsol+U search for the lowest filling of the orbitals, 2 runs (11 atoms, 18 k-points, spin-polarised, light settings): 7 to 21 s each on 4 vCPUs (Intel Xeon).", "Our DFT code, PBEsol+U relaxation (11 atoms, 60 k-points, spin-polarised, 6 steps): 15 s on 16 vCPUs (Intel Xeon).", "Our DFT code, PBEsol+U single point with band energies, 2 runs (11 atoms, 245 k-points, spin-polarised): 17 s (bands at 119 k-points) and 25 s (bands at 58 k-points) on 16 vCPUs.", "Our DFT code, PBEsol+U DFPT permittivity and Born charges with their ground state (11 atoms, 60 k-points, further k-points of its own for the field's response, spin-polarised): 23 s on 16 vCPUs (Intel Xeon).", "phonopy, phonon spectrum and thermal properties from given force constants (11 atoms): 3 s on 4 vCPUs (AMD EPYC).", "phonopy, phonon density of states from given force constants (11 atoms): 2 s on 4 vCPUs (AMD EPYC).", "phonopy, phonon dispersion from given force constants (11 atoms): 1 s on 4 vCPUs (AMD EPYC).", "Together these used 28 vCPU-hours."]}}